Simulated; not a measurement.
{"formula": "KBi4F13", "space_group": "I-4", "property": "point defect", "of": {"defect": "Mg on Bi's site"}, "method": {"name": "HSE06 supercell at one k-point, with the atoms held where r²SCAN left them after a search in PBEsol, and corrected for its size", "program": "VASP 6.6.1, with our DFT code for the band gap and the permittivities, and pydefect 0.10.1 for the correction", "known_error": "Only two deep acceptors' levels were checked, which were 0.06 and 0.13 eV deeper than measured; it binds localised holes less deeply than our study in r²SCAN, by up to 2 eV in the widest gaps."}, "notes": ["Charges from +1 to −1 were calculated, in a supercell of 72 atoms whose images lie 11.1 Å apart. There, at one mean-value k-point, away from Γ, VASP relaxed nine defect structures with PBEsol, and then, with r²SCAN, the best at each charge that the defect held. A relaxation stops, often at its first step in the second functional, once it is predicted to gain under 4 meV more in the first or 8 meV in the second, and that gain is counted. One that runs out of steps may have up to 50 meV left. The size correction (after Kumagai and Oba) uses a static permittivity of 19 to 31 by axis.", "Only the nearest neighbours are listed, so longer bonds may be left out.", "In such a compound of Bi, HSE06's gap may be too wide as well as too narrow, and the levels' depths err with it.", "The remaining notes are on the crystal's structure and ground state.", "Without spin–orbit coupling, the gap in r²SCAN of a compound of Pb, Bi or Po can be far wider than the real one, as it is in PbTe and Bi₂Te₃.", "With spin–orbit coupling a gap in r²SCAN is usually too narrow, so it needn't be nearer the real one than the gap without."], "caution": "Some of these results are doubtful; see the notes after them.", "structure": {"cell": {"a": 9.131, "c": 6.227}, "sites": [["K", "2a", 0, 0, 0], ["Bi", "8g", 0.0552, 0.2998, 0.5072], ["F", "2c", 0, 0.5, 0.25], ["F", "8g", 0.0636, 0.3579, 0.893], ["F", "8g", 0.0879, 0.8561, 0.6723], ["F", "8g", 0.118, 0.7664, 0.2759]], "relaxed_in": "r²SCAN", "starting_structure": "a guess, made by putting other elements into another crystal's structure, and relaxing or resizing it with learned potentials"}, "values": {"host_band_gap_eV": 6.61, "stable_charges": [0, -1], "further_charges_may_be_stable": true, "transition_levels": [{"charges": "0/-1", "above_valence_band_eV": null, "below_conduction_band_eV": null}]}, "ground_state": {"method": "r²SCAN", "program": "our DFT code", "energy_above_hull_meV_per_atom": 0, "magnetic_order": "none"}, "notes_on_the_results": {"notes": ["VASP then ran HSE06 on two of the defect's structures and on the perfect cell, with the atoms held. Those are the states that were stable in r²SCAN or might become so, and the hybrid hasn't tested any other charge. The valence-band top is the perfect cell's highest level, moved by r²SCAN's step from its k-point to the true top, and the gap of 6.6 eV is HSE06's by our DFT code. These values leave out spin–orbit coupling, which narrows the ground state's gap by 0.80 eV.", "As the Fermi level rises through the gap, the defect's charge goes from 0 to −1. (0/−1) isn't settled: at a charge of 0, the study in r²SCAN, with self-interaction taken out, traps its hole, and the hybrid binds it less than that study does, and by under 0.6 eV if at all, on a structure from that study. It isn't known whether the defect can turn positive.", "Counting from the valence-band top, the study from r²SCAN's energies, in the same gap, has (0/−1) at 1.57 eV. That study's energy at a charge of 0 isn't plain r²SCAN's, whose self-interaction tends to spread a carrier. The trapped hole's energy is taken from its orbital, as calculated in the same structure without that carrier.", "At a charge of −1, it has 7 F at 1.95 to 2.79 Å, where Bi had 7 F at 2.19 to 2.61 Å, and lies 0.5 Å off the site.", "With self-interaction taken out, the study in r²SCAN traps a hole 1.57 eV from the valence-band top, at a charge of 0. Methods can differ by half an eV or more on such a carrier, even on one structure.", "These further numbers aren't settled. A state at a charge of 0 isn't counted, since a carrier is bound less than in r²SCAN with its self-interaction taken out. If it is counted, then by HSE06's own states, at 0 and −1, (0/−1) lies 0.24 eV above the valence-band top.", "No starting structure put a second hole into the first one's distortion, so a state with two may lie lower than any here, which would deepen its level or add one."]}, "run_times": {"this_property": ["Our DFT code, HSE06 single point with band energies (18 atoms, 3×3×3 k-mesh, bands at 3 k-points): 64 s on 16 vCPUs (Intel Xeon).", "Our DFT code, r²SCAN single point with band energies (18 atoms, 5×5×5 k-mesh, bands at 4 k-points): 26 s on 4 vCPUs (Intel Xeon).", "Our DFT code, r²SCAN DFPT Γ-point phonons, permittivity and Born charges with their ground state (18 atoms, 32 k-points, further k-points of its own for the field's response): 33 s on 16 vCPUs (AMD EPYC).", "pydefect, finite-size charge corrections, 21 runs: 2 to 3 s each on 4 vCPUs, summing to 52 s.", "Its runs, timed or not, include those on the perfect crystal, and the semilocal search for the defect's structures."]}}